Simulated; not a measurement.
{"material": "ZnO with Sc on 12.5% of the cation sites and compensating vacancies on 6.25% of the cation sites, stress-free", "series": ["ZnO with 6 X on cation sites and 3 cation vacancies, in a cell of 48 formula units, stress-free: the element X changes", "ZnO with 2n Sc on cation sites and n cation vacancies, in a cell of 48 formula units, stress-free: the number n changes"], "method": "Plane-wave PAW DFT in our DFT code, with static nuclei, in a neutral periodic cell of 48 formula units, Zn39Sc6O48. Structures were searched with the learned potential PET-MAD, which also proposed the steps, and relaxed on r²SCAN+rVV10's forces at the k-point (¼, ¼, ¼). Values in r²SCAN, PBEsol and LDA are each relaxed again in that functional, on its own lattice, and HSE06's are single points on the r²SCAN+rVV10 structures. Energies, gaps and charges are taken on four k-points that include Γ, after a search for lower electronic states, which also tries spin in the main method, and in the others if the gap is narrow. A gap is between the last filled and the first empty level there, a defect's included. The smooth cutoff is centred at 570 eV, or 510 eV in HSE06. The cell's size and c/a are free, and it keeps its hexagonal shape. The cations are in one fixed quasi-random arrangement. Coordinations are Hoppe's effective ones, with their weighted bond lengths. The dopants' and vacancies' sites aren't searched again in the reversed state, so it can differ in energy. Uniform reversal is a climbing elastic band on which the columns of atoms along c are held in step. The atoms are otherwise free. A barrier is its top over the starting state. That top wasn't tested for a second unstable direction, so a lower way may lie beside it. The polarisation is half the charge that a reversal moves along c, by Berry phases. Those phases, and the images' and the reversed state's energies, are at (¼, ¼, ¼). The steepest slope is the field along c at which the band's own path would run downhill throughout. Nothing is relaxed in a field, so it only estimates the intrinsic coercive field. Real films switch by nuclei and moving walls, at lower fields. The free path holds no atoms, and its barrier depends on the cell's size. It was searched with PET-MAD, on which its way between the saddles rests. The other methods have only the saddle that is highest in the main one.", "known_errors": ["The checks against measurements give mean differences, for r²SCAN+rVV10 unless another method is named. Our marks were set beforehand. A value's is in brackets, and changes between compositions or stresses have to be within 50% of their size, with 80% going the right way.", "The polarisation, against the remanent one of AlScN, AlBN, AlYN, AlGdN, GaScN and ZnMgO films: 7% off on 15 values (mark 10%); the changes are 37% off; 6 of 6 go the right way. This met our marks.", "The steepest slope of a uniform reversal's energy against its polarisation, in stress-free cells, against alloy films' coercive fields: 4.0 times as large on 9 values (mark 50%). This missed our marks. In clamped AlScN it's 6 times. Films switch by nuclei and moving walls.", "That slope's relative changes, against those of coercive fields: the changes are 39% off; 12 of 14 go the right way. This met our marks.", "Barriers have no measured values. Other dopants weren't checked, nor the effects of vacancies.", "VASP's r²SCAN+rVV10 differs by 1% on 6 barriers (of 228 meV per formula unit on average).", "In undoped crystals, on 24 barriers (of 409 meV per formula unit on average), the differences from the RPA are 3% for r²SCAN+rVV10, 4% for r²SCAN, 8% for PBEsol, 4% for LDA and 2% for HSE06.", "The free path is searched twice, the second time harder, and the lower sound one is kept. ", "Our DFT code warns that the Berry phases' mesh is coarse, but 2×2×4 k-points changed 7 polarisations by 0.2% at most.", "Another quasi-random arrangement of the dopants changed 12 uniform barriers by 4% on average, and 19 meV per formula unit at most."], "doubts": ["Some of these results are doubtful; see the notes after them."], "starting_state": {"r²SCAN+rVV10": {"a_A": 3.276, "c_A": 5.091, "c_over_a": 1.554, "mean_u": 0.4046, "least_and_most_buckling_of_a_column_A": [-0.07, 0.58], "volume_per_cation_site_A3": 23.66, "by_element": {"Zn": {"coordination": 4.0, "bond_A": 1.967, "bader_charge_e": 1.29}, "Sc": {"coordination": 4.1, "bond_A": 2.002, "bader_charge_e": 2.04}, "O": {"coordination": 3.7, "bond_A": 1.971, "bader_charge_e": -1.3}}}, "gap_eV": {"r²SCAN+rVV10": 1.65, "HSE06": 2.93}}, "uniform_reversal": {"by the layered hexagonal structure": {"motion": "Each buckled layer flattens, and buckles the other way.", "barrier_meV_per_formula_unit": {"r²SCAN+rVV10": 42.9, "r²SCAN": 52.0, "PBEsol": 54.6, "LDA": 53.0, "HSE06": 59.4}, "polarisation_uC_per_cm2": {"r²SCAN+rVV10": 68.0, "r²SCAN": 68.5, "PBEsol": 69.6, "LDA": 71.4}, "steepest_slope_as_a_field_there_and_back_MV_per_cm": {"r²SCAN+rVV10": [7.9, 4.9], "r²SCAN": [9.5, 5.7], "PBEsol": [9.8, 6.0], "LDA": [9.7, 6.1]}, "reversed_state's_energy_meV_per_formula_unit": {"r²SCAN+rVV10": 14.2, "r²SCAN": 16.6, "PBEsol": 16.6, "LDA": 14.4}, "r²SCAN+rVV10": {"anions'_mean_travel_against_the_cations_A": 0.998, "effective_charge_of_an_anion_over_that_travel_e": -2.01, "images": {"charge_switched_uC_per_cm2": [0.0, 4.8, 10.9, 19.4, 31.3, 48.5, 66.8, 95.6, 113.0, 124.9, 133.2, 134.2, 136.1], "energy_meV_per_formula_unit": [0.0, 2.4, 8.8, 18.7, 30.3, 40.1, 43.1, 35.5, 23.9, 16.2, 13.8, 15.9, 14.2], "largest_force_left_eV_per_A": 0.04}}, "top": {"r²SCAN+rVV10": {"a_A": 3.426, "c_A": 4.489, "c_over_a": 1.311, "mean_u": 0.5, "least_and_most_buckling_of_a_column_A": [-0.11, 0.06], "volume_per_cation_site_A3": 22.81, "by_element": {"Zn": {"coordination": 4.2, "bond_A": 2.013, "bader_charge_e": 1.31}, "Sc": {"coordination": 4.5, "bond_A": 2.017, "bader_charge_e": 2.04}, "O": {"coordination": 4.0, "bond_A": 2.015, "bader_charge_e": -1.32}}}, "gap_eV": {"r²SCAN+rVV10": 1.83, "HSE06": 3.09}}}}, "lowest_free_path_found": {"search": "PET-MAD relaxed 10 paths, towards 1 reversed state. The one that was kept, by its r²SCAN+rVV10 top, began as the route by the layered hexagonal structure, taken as a moving front. It has 2 high summits in PET-MAD, of which r²SCAN+rVV10 refined 1.", "barrier_meV_per_formula_unit": {"r²SCAN+rVV10": 31.7, "HSE06": 42.6}, "r²SCAN+rVV10": {"barrier_eV_per_cell": 1.52, "barrier_over_the_lowest_uniform_one": 0.74, "columns_at_the_top": {"under a fifth of the way": 2, "on their way": 21, "over four fifths of the way": 1}}, "top": {"r²SCAN+rVV10": {"a_A": 3.377, "c_A": 4.673, "c_over_a": 1.384, "mean_u": 0.5149, "least_and_most_buckling_of_a_column_A": [-0.31, 0.27], "volume_per_cation_site_A3": 23.08, "by_element": {"Zn": {"coordination": 4.0, "bond_A": 1.987, "bader_charge_e": 1.3}, "Sc": {"coordination": 4.7, "bond_A": 2.036, "bader_charge_e": 2.06}, "O": {"coordination": 3.8, "bond_A": 1.994, "bader_charge_e": -1.31}}}, "gap_eV": {"r²SCAN+rVV10": 1.91, "HSE06": 3.17}}}, "changes": {"from": "ZnO, stress-free", "the barrier to uniform reversal by the layered hexagonal structure, in meV per formula unit": {"r²SCAN+rVV10": -64.7, "r²SCAN": -66.8, "PBEsol": -67.1, "LDA": -71.4, "HSE06": -71.8, "methods_agree_on_the_sign": "yes"}, "the barrier on the lowest free path found, in meV per formula unit": {"r²SCAN+rVV10": -35.2, "HSE06": -13.1, "methods_agree_on_the_sign": "yes among these, but there is no value in r²SCAN, PBEsol and LDA"}, "the polarisation that reverses by the layered hexagonal structure, in μC/cm²": {"r²SCAN+rVV10": -17.4, "r²SCAN": -16.4, "PBEsol": -16.0, "LDA": -16.9, "methods_agree_on_the_sign": "yes"}}, "r²SCAN+rVV10_structure_at_the_top_by_the_layered_hexagonal_structure": {"cell_A": [[10.277, 0.0, 0.0], [0.0, 11.867, 0.0], [0.0, 0.0, 8.979]], "fractional_positions": {"Zn": "0.9995 0.9993 0.9746; 0.1643 0.2511 0.9713; 0.9983 0.1645 0.2248; 0.1567 0.4144 0.2116; 0.0000 0.9989 0.4773; 0.1650 0.2556 0.4769; 0.0014 0.1669 0.7261; 0.1701 0.4183 0.7306; 0.9965 0.4991 0.9678; 0.1726 0.7436 0.0037; 0.9983 0.6641 0.2232; 0.1626 0.9182 0.2183; 0.0046 0.5002 0.4826; 0.1692 0.7470 0.4488; 0.0011 0.6679 0.7280; 0.1628 0.9143 0.7343; 0.3317 0.0031 0.9747; 0.5032 0.2580 0.0028; 0.3272 0.1708 0.2181; 0.5054 0.2555 0.4449; 0.3365 0.1715 0.7318; 0.3420 0.5010 0.9993; 0.4938 0.7485 0.9978; 0.4991 0.9225 0.2181; 0.4933 0.7566 0.4584; 0.5034 0.9163 0.7345; 0.6685 0.9991 0.9752; 0.8324 0.2486 0.9682; 0.6698 0.1580 0.2229; 0.6709 0.9983 0.4763; 0.8345 0.2420 0.4846; 0.6647 0.1640 0.7272; 0.8327 0.4182 0.7157; 0.6643 0.5003 0.9682; 0.8314 0.7470 0.9703; 0.8365 0.9132 0.2242; 0.8382 0.7505 0.4821; 0.6658 0.6662 0.7115; 0.8345 0.9154 0.7277", "Sc": "0.3309 0.0044 0.4774; 0.5065 0.4142 0.7137; 0.3428 0.5037 0.4228; 0.3320 0.6696 0.7274; 0.8239 0.4137 0.2450; 0.6636 0.6639 0.2431", "O": "0.9984 0.0006 0.2232; 0.1608 0.2492 0.2243; 0.0040 0.1639 0.4768; 0.1724 0.4206 0.4758; 0.9999 0.0001 0.7263; 0.1678 0.2508 0.7220; 0.0001 0.1654 0.9716; 0.1651 0.4168 0.9671; 0.9944 0.4997 0.2225; 0.1521 0.7571 0.2260; 0.0018 0.6655 0.4765; 0.1654 0.9152 0.4774; 0.0008 0.5003 0.7239; 0.1634 0.7521 0.7237; 0.0008 0.6659 0.9724; 0.1693 0.9161 0.9735; 0.3289 0.0015 0.2354; 0.5009 0.2288 0.2232; 0.3317 0.1716 0.4749; 0.4867 0.4102 0.4935; 0.3324 0.0008 0.7158; 0.5025 0.2453 0.7237; 0.3318 0.1677 0.9734; 0.4984 0.4150 0.9522; 0.3173 0.4938 0.2154; 0.5036 0.7602 0.2269; 0.3342 0.6692 0.4916; 0.5000 0.9226 0.4769; 0.3352 0.5012 0.7286; 0.5025 0.7529 0.7238; 0.3339 0.6667 0.9566; 0.4961 0.9193 0.9738; 0.6702 0.9938 0.2241; 0.8317 0.2427 0.2227; 0.6672 0.1638 0.4762; 0.8508 0.4050 0.4689; 0.6685 0.9977 0.7255; 0.8329 0.2497 0.7253; 0.6664 0.1649 0.9721; 0.8343 0.4130 0.9780; 0.6711 0.5027 0.2162; 0.8347 0.7487 0.2237; 0.6648 0.6840 0.4698; 0.8364 0.9166 0.4755; 0.6735 0.5040 0.7447; 0.8332 0.7491 0.7261; 0.6627 0.6708 0.9813; 0.8343 0.9147 0.9742"}}, "notes_on_the_results": {"doubts": ["In r²SCAN, PBEsol and LDA no saddle was found near the free path's top, so it has no value there."]}, "run_times": ["one route's r²SCAN+rVV10 relaxations and elastic bands in our DFT code, with starts and steps from PET-MAD (93 atoms): 741 s on 8 vCPUs (Intel Xeon 6975P-C).", "a search for paths with PET-MAD, and its r²SCAN+rVV10 saddles in our DFT code, 2 runs (93 atoms): 2,319 to 5,504 s each on 16 vCPUs (AMD EPYC 9755, Intel Xeon Platinum 8488C).", "r²SCAN+rVV10 single points in our DFT code, with a search for lower electronic states and Bader charges (93 atoms): 1,166 s on 8 vCPUs (AMD EPYC 9755).", "the phases, bands and saddle relaxed again in r²SCAN, in our DFT code, with steps from PET-MAD (93 atoms): 662 s on 8 vCPUs (AMD EPYC 9755).", "r²SCAN single points in our DFT code, with a search for lower electronic states (93 atoms): 419 s on 8 vCPUs (AMD EPYC 9755).", "the phases, bands and saddle relaxed again in PBEsol, in our DFT code, with steps from PET-MAD (93 atoms): 632 s on 8 vCPUs (AMD EPYC 9755).", "PBEsol single points in our DFT code, with a search for lower electronic states (93 atoms): 117 s on 8 vCPUs (AMD EPYC 9755).", "the phases, bands and saddle relaxed again in LDA, in our DFT code, with steps from PET-MAD (93 atoms): 750 s on 8 vCPUs (AMD EPYC 9755).", "LDA single points in our DFT code, with a search for lower electronic states (93 atoms): 90 s on 8 vCPUs (AMD EPYC 9755).", "HSE06 single points in our DFT code, with a search for lower electronic states (93 atoms): 40 s on one H100.", "r²SCAN+rVV10 single points in our DFT code, with a search for lower electronic states and Berry phases (93 atoms): 735 s on 8 vCPUs (AMD EPYC 9755).", "r²SCAN single points in our DFT code, with a search for lower electronic states and Berry phases (93 atoms): 558 s on 8 vCPUs (AMD EPYC 9755).", "PBEsol single points in our DFT code, with a search for lower electronic states and Berry phases (93 atoms): 193 s on 8 vCPUs (AMD EPYC 9755).", "LDA single points in our DFT code, with a search for lower electronic states and Berry phases (93 atoms): 137 s on 8 vCPUs (AMD EPYC 9755)."]}